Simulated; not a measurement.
{"formula": "SrTaF6", "space_group": "R-3m", "property": "refractive index and optical absorption", "method": {"name": "r²SCAN by independent particles, moved to HSE06's gap, without excitons, local fields, phonons or spin–orbit coupling", "program": "dft", "known_error": "We have no test on magnets, and in our tests on 54 other crystals with direct gaps over 1.2 eV, it missed the refractive index measured below the gap by 3% on average."}, "notes": ["Spin–orbit coupling, which is left out, may change the gap and this spectrum.", "The onsets share the error of HSE06's gap. In our one test on a magnet of a 4d or 5d metal HSE06's gap was about 2 eV wider than the measured one, and in 44 magnetic insulators of 3d metals it missed by 0.7 eV on average.", "The remaining notes are on the crystal's structure and ground state.", "With spin–orbit coupling a gap in r²SCAN is usually too narrow, so it needn't be nearer the real one than the gap without.", "The magnetic orders were compared without spin–orbit coupling, which is strong on Ta, and can change which is lowest.", "r²SCAN can choose the wrong magnetic order, or give one to a crystal that really has none."], "caution": "Some of these results are doubtful; see the notes after them.", "structure": {"cell": {"a": 6.412, "c": 14.195}, "sites": [["Sr", "3a", 0, 0, 0], ["Ta", "3b", 0, 0, 0.5], ["F", "18h", 0.1536, 0.8464, 0.5711]], "relaxed_in": "r²SCAN", "starting_structure": "a guess, made by putting other elements into a known structure and scaling its cell"}, "values": {"refractive_index_at_long_wavelengths": 1.4, "electronic_permittivity": 1.95, "refractive_index_at_589_nm": 1.42, "refractive_index_at_589_nm_by_polarisation": {"across c": 1.42, "along c": 1.41}, "birefringence_at_long_wavelengths": 0.001, "birefringence_at_589_nm": 0.012, "abbe_number": null, "onset_of_direct_absorption_at_1_per_μm_eV": 2.39, "onset_above_band_gap_eV": 0.08, "onset_of_direct_absorption_at_10_per_μm_eV": 8.89, "direct_absorption_at_589_nm_per_μm": 0, "efficiency_of_an_ideal_solar_cell_0.5_μm_thick_by_direct_absorption_percent": 4.5}, "ground_state": {"method": "r²SCAN", "program": "dft", "energy_above_hull_meV_per_atom": 143, "magnetic_order": "antiferromagnetic", "kind_of_order_is_decided_in_this_method": false}, "notes_on_the_results": {"notes": ["Every transition is moved up by 1.28 eV, which makes the least direct gap 2.39 eV, as in HSE06. The band gap in HSE06 is 2.30 eV, and without phonons nothing is absorbed between the two.", "The transition across r²SCAN's least direct gap is forbidden or nearly so: its Kane energy 2|p|²/m is under 0.01 eV. No transition at that point up to 3.0 eV higher has a mean Kane energy of 1 eV.", "Some polarisation reaches 1 per μm at 2.39 eV, and each has done so by 2.73 eV. But they don't all reach it at once until 3.53 eV.", "Up to 9 eV, the mean ε₂, smoothed, has a peak of 0.21 at 6.3 eV.", "The mean index doesn't rise from 656 nm to 486, where it is 1.41 and 1.40, so it has no Abbe number.", "Sunlight (AM1.5G) offers 8.9 mA/cm² above the band gap of 2.30 eV, of which a film 500 nm thick on a mirror, with no reflection at its front, absorbs 2.5 by direct transitions. With only the radiative loss of a perfect absorber with that gap, a film's efficiency would be 4.5%. That is as uncertain as the absorption near the edge.", "The shift exceeds the gap that it corrects, so the strength of the absorption near the edge is uncertain. Where that absorption is strong, the index is uncertain too, even at long wavelengths. In a magnet one shift for all transitions is crude, and those within an ion's own shell, which colour many such crystals, are missing.", "The order of its spins splits polarisations that the given structure makes alike, so the spread of the onsets is unsure, and the birefringence may owe something to that order.", "The remaining notes are on the crystal's structure and ground state.", "The crystal's relaxation began in space group Fm-3m with 8 atoms in the primitive cell, and didn't keep that symmetry.", "The magnetic order is undecided, since the lowest states are too close to rank with confidence.", "The gap depends on the order: in r²SCAN and on the same k-points, another state, with a net moment of 1.0 μB per formula unit, has a gap that is 0.08 eV narrower.", "Without a U, the gap in r²SCAN of a compound with moments on an open d shell can be several times too narrow."]}, "run_times": {"this_property": ["HSE06 single point with band energies (16 atoms, 24 k-points, bands at 4 k-points, spin-polarised): 46 s on 16 vCPUs (AMD EPYC).", "r²SCAN single point with independent-particle optics, 2 runs (16 atoms, 108 k-points, spin-polarised): 33 s (1 k-point for the optics, 43 empty bands) and 37 min (85 empty bands) on 16 vCPUs (AMD EPYC).", "Together these used 10 vCPU-hours."]}}